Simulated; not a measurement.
{"material": "amorphous SiO₂/largely crystalline HfO₂ with an oxide layer of 50% Nb and 50% Sc", "family": "dipole layers between amorphous silica and largely crystalline hafnia", "design": {"dopant": "Sc", "codopant": "Nb", "share": 50}, "added_cations_1e14_per_cm2": {"Nb": 3.63, "Sc": 3.63}, "method": "Learned potentials made this structure. NEP89 quenched the two films, and PET-MAD relaxed them, and then, with every mass set to 25 u, melted the middle of the stack at 5000 K, held it at 3200 K for 4.5 ps, cooled it to 1400 K in 9 ps and then to 100 K, and relaxed it. r²SCAN at 500 eV (PAW, Γ point, dipole correction) then relaxed it for up to 12 steps, towards 0.12 eV/Å. Atoms tagged 0 stayed where the potentials put them, and those tagged 2 moved as one body. The undoped stacks' and crystalline oxides' values were calculated beforehand in the DFT code, with the same PAW files. A threshold shift is the vacuum step of a blank, which is the same stack with a layer of HfO₂, less this stack's.", "check_against_measurements": "This method missed its check: for six elements, differences between mean shifts were 0.32 V off, where 0.25 was allowed and predicting no change gives 0.44. That supports a large change's direction, and not its size. The other quantities are unchecked. No measured shift was compared for Nb. Measured with Sc alone, in other stacks: −0.05 V for a whole film of its oxide, with fixed charge taken out (Adachi et al., ECS Transactions 11(4), 157, 2007).", "limits": "There is no silicon channel, gate metal or fixed charge, and the layer was put at the interface by hand. The potentials have no explicit long-range electrostatics. PET-MAD's energies favour large dipoles more than r²SCAN's do, so it probably exaggerates differences between layers. The slab's free faces can set its gap. The melt's height is fixed by an assumed volume for each oxide, which the added thickness mostly repeats.", "note": "This is one small glass. Its step scatters from glass to glass by 0.6 to 1.2 V, depending on the layer, so only the mean of many is a prediction. A state's shares are as the DFT code divides it among the atoms, and another division would give other shares.", "zero_of_the_shifts": "The blank only adds HfO₂ to HfO₂, which should shift nothing, yet its vacuum step lies 0.26 ± 0.05 V from that of the stack with no layer, for an unknown cause. So the zero of these shifts is unsure by about that much, and those from the blank were mostly more negative than the measured ones. This layer's mean shift is negative from the blank and positive from the stack with no layer, so the calculation doesn't show which way it moves a threshold.", "threshold_shift_of_all_cells_V": {"mean": -0.1, "standard_error": 0.065, "cells": 128, "mean_from_the_stack_with_no_layer": 0.164}, "r2SCAN": {"vacuum_step_hafnia_less_silica_eV": -2.17, "slab_gap_eV": 3.211, "highest_filled_state_shares": {"O": 0.94, "Si": 0.04, "Hf": 0.0, "Nb": 0.0, "Sc": 0.02}, "lowest_empty_state_shares": {"O": 0.32, "Si": 0.0, "Hf": 0.11, "Nb": 0.53, "Sc": 0.04}, "threshold_shift_V": 0.782, "largest_force_left_eV_per_angstrom": 0.101, "dopants": {"Nb": {"effective_coordination_number": 4.45, "oxygen_bond_angstrom": 1.898, "share_of_its_oxygens_on_Si": 0.32, "share_of_its_oxygens_on_Hf": 0.47}, "Sc": {"effective_coordination_number": 4.61, "oxygen_bond_angstrom": 2.058, "share_of_its_oxygens_on_Si": 0.53, "share_of_its_oxygens_on_Hf": 0.26}}, "Si_O_Si_bridges": 42, "oxygens_on_one_Si": 12, "O_O_bonds": 0}, "structure_from_the_learned_potentials": {"cell_angstrom": [10.5, 10.5, 29.0], "elements": "O O O Si O O Si Si O O O O O O Si O O Si Si O O O Si O O Si Si Si Si O O O Si Si O O O O O O O O O Si O Si O O O O O O Si Si Si O Si O Si O Si O O Si O Si Si O O O O O O O Hf O O O Hf O O O Hf O O O O Hf Hf Hf O Hf Hf Hf O Hf Hf O Hf O Hf Hf O O O Hf Hf O O O O O Hf O O O Hf O O O Hf Hf O Hf O Hf Hf O O O O O O O O O Hf O O O O O O O Nb Sc O Sc O O O O O Nb Nb O O O Sc O O O O Sc Nb O O O", "tags": "001010111011001110000110000011110101011110001100110011000111111100001100212122211211121222112121112111212212211112122212222121111112221122221212111111111111111111111111", "positions_angstrom": [[1.993, 1.491, 8.746], [4.124, 2.274, 7.35], [0.683, 8.281, 9.913], [9.264, 4.665, 5.825], [8.64, 8.855, 9.918], [5.684, 2.677, 5.318], [4.335, 9.922, 9.368], [3.666, 4.3, 10.976], [8.316, 0.853, 10.276], [8.797, 4.752, 7.38], [7.43, 7.763, 11.988], [0.714, 5.647, 9.379], [2.145, 7.383, 7.81], [10.11, 0.345, 8.502], [6.479, 4.058, 10.958], [9.981, 7.878, 12.097], [3.3, 3.654, 9.554], [0.971, 0.713, 7.739], [4.201, 2.12, 5.744], [4.209, 0.537, 5.382], [8.827, 8.846, 5.835], [2.572, 3.894, 12.089], [8.715, 10.272, 9.123], [0.707, 1.694, 6.456], [6.186, 9.282, 5.814], [2.077, 8.446, 6.577], [9.853, 7.606, 6.145], [4.667, 9.713, 6.202], [3.698, 9.621, 13.761], [4.388, 8.322, 13.192], [6.627, 5.377, 11.842], [6.661, 4.317, 9.336], [0.854, 7.152, 8.774], [9.956, 4.931, 10.149], [7.365, 2.613, 7.449], [7.617, 3.058, 11.481], [4.688, 10.034, 7.791], [3.171, 8.93, 9.729], [0.998, 5.507, 13.49], [8.912, 6.188, 10.408], [0.542, 10.266, 11.883], [10.065, 7.369, 7.771], [2.804, 2.816, 5.171], [7.881, 3.848, 8.367], [4.431, 0.931, 10.091], [7.861, 1.493, 11.688], [1.689, 9.894, 7.182], [1.978, 3.761, 7.448], [0.001, 4.253, 11.497], [5.037, 3.478, 11.341], [3.549, 8.567, 5.902], [7.71, 10.076, 7.838], [0.815, 8.723, 11.487], [1.09, 4.06, 12.688], [2.926, 2.761, 8.317], [8.186, 3.61, 5.152], [1.425, 3.113, 6.062], [5.387, 9.367, 10.655], [8.739, 7.689, 11.017], [7.589, 6.63, 16.266], [5.088, 0.312, 11.475], [8.755, 1.376, 13.066], [4.015, 0.324, 12.7], [7.132, 6.44, 12.881], [9.304, 6.249, 5.409], [7.235, 2.443, 5.827], [7.643, 9.903, 6.228], [7.726, 0.898, 5.536], [9.15, 3.708, 9.435], [3.918, 5.868, 10.882], [0.268, 4.088, 5.492], [0.856, 7.983, 5.593], [8.381, 4.792, 23.795], [9.682, 8.319, 20.215], [1.837, 3.039, 23.419], [4.912, 4.808, 20.146], [8.379, 1.293, 23.791], [0.365, 10.04, 22.034], [9.752, 8.29, 22.32], [4.515, 1.318, 20.232], [10.308, 5.905, 15.868], [0.363, 3.042, 22.032], [1.91, 6.701, 20.019], [5.88, 10.175, 18.734], [8.688, 4.959, 18.084], [3.088, 10.047, 21.836], [4.42, 8.141, 20.138], [1.837, 10.04, 23.422], [1.838, 6.539, 23.415], [7.088, 6.54, 23.423], [0.376, 6.52, 18.627], [1.644, 2.935, 20.166], [4.504, 8.292, 22.318], [3.579, 10.04, 19.668], [3.132, 8.292, 23.788], [7.479, 0.211, 19.722], [0.241, 9.979, 19.379], [3.134, 3.292, 18.949], [7.084, 3.04, 23.42], [8.567, 6.039, 13.582], [5.163, 3.027, 19.063], [9.1, 3.087, 18.866], [0.689, 1.291, 23.848], [5.04, 7.267, 17.073], [3.132, 4.79, 23.786], [9.751, 1.29, 22.32], [2.434, 2.627, 17.148], [5.94, 8.294, 23.848], [5.613, 3.039, 22.03], [2.078, 7.712, 16.056], [9.584, 0.712, 15.363], [7.07, 6.944, 19.205], [8.925, 6.443, 19.578], [3.09, 6.542, 21.832], [2.266, 4.346, 16.317], [5.616, 6.542, 22.033], [4.499, 1.29, 22.32], [0.69, 4.793, 23.845], [7.602, 3.77, 14.723], [8.339, 10.041, 21.837], [7.087, 10.04, 23.42], [9.749, 4.791, 22.32], [8.382, 8.29, 23.793], [1.537, 6.061, 16.978], [0.691, 8.288, 23.846], [5.161, 6.514, 19.024], [7.476, 4.624, 16.57], [4.481, 2.001, 17.328], [5.877, 4.492, 17.729], [6.589, 1.228, 15.427], [1.531, 4.824, 20.515], [8.338, 6.54, 21.837], [0.366, 6.54, 22.026], [5.939, 4.79, 23.845], [7.172, 2.16, 19.285], [9.425, 4.605, 20.281], [4.502, 4.79, 22.316], [5.938, 1.29, 23.846], [3.085, 3.036, 21.833], [3.13, 1.292, 23.796], [7.05, 9.285, 16.08], [8.335, 3.044, 21.836], [0.564, 9.571, 17.39], [5.618, 10.041, 22.027], [8.123, 1.989, 14.982], [5.35, 0.214, 16.801], [1.848, 0.812, 19.616], [0.405, 0.793, 13.557], [8.742, 10.105, 18.381], [2.058, 8.018, 12.152], [3.444, 9.864, 17.665], [6.446, 0.842, 12.114], [0.584, 2.943, 18.368], [6.189, 7.675, 15.725], [2.203, 9.629, 16.235], [1.859, 1.047, 16.13], [2.105, 9.853, 14.233], [6.102, 6.662, 14.098], [3.814, 7.765, 11.307], [0.75, 2.718, 13.526], [3.03, 6.28, 18.485], [4.278, 9.743, 15.331], [9.96, 8.441, 14.876], [9.184, 9.566, 16.354], [10.183, 6.694, 14.21], [1.827, 8.761, 19.829], [8.459, 2.755, 16.889], [9.67, 1.277, 20.141]]}, "structure_after_r2SCAN": {"cell_angstrom": [10.5, 10.5, 29.0], "elements": "O O O Si O O Si Si O O O O O O Si O O Si Si O O O Si O O Si Si Si Si O O O Si Si O O O O O O O O O Si O Si O O O O O O Si Si Si O Si O Si O Si O O Si O Si Si O O O O O O O Hf O O O Hf O O O Hf O O O O Hf Hf Hf O Hf Hf Hf O Hf Hf O Hf O Hf Hf O O O Hf Hf O O O O O Hf O O O Hf O O O Hf Hf O Hf O Hf Hf O O O O O O O O O Hf O O O O O O O Nb Sc O Sc O O O O O Nb Nb O O O Sc O O O O Sc Nb O O O", "tags": "001010111011001110000110000011110101011110001100110011000111111100001100212122211211121222112121112111212212211112122212222121111112221122221212111111111111111111111111", "positions_angstrom": [[1.993, 1.491, 8.746], [4.124, 2.274, 7.35], [0.714, 8.281, 9.904], [9.264, 4.665, 5.825], [8.679, 8.859, 9.915], [5.684, 2.677, 5.318], [4.364, 9.942, 9.362], [3.734, 4.248, 10.962], [8.337, 0.875, 10.222], [8.797, 4.752, 7.38], [7.511, 7.762, 11.993], [0.739, 5.643, 9.37], [2.145, 7.383, 7.81], [10.11, 0.345, 8.502], [6.543, 4.054, 10.98], [10.05, 7.904, 12.087], [3.37, 3.644, 9.531], [0.971, 0.713, 7.739], [4.201, 2.12, 5.744], [4.209, 0.537, 5.382], [8.827, 8.846, 5.835], [2.637, 3.781, 12.046], [8.724, 10.266, 9.101], [0.707, 1.694, 6.456], [6.186, 9.282, 5.814], [2.077, 8.446, 6.577], [9.853, 7.606, 6.145], [4.667, 9.713, 6.202], [3.923, 9.56, 13.694], [4.541, 8.268, 13.048], [6.691, 5.364, 11.88], [6.69, 4.336, 9.36], [0.854, 7.152, 8.774], [9.99, 4.912, 10.133], [7.365, 2.613, 7.449], [7.688, 3.061, 11.502], [4.688, 10.034, 7.791], [3.192, 8.964, 9.751], [1.15, 5.475, 13.386], [8.967, 6.184, 10.425], [0.723, 10.245, 11.854], [10.065, 7.369, 7.771], [2.804, 2.816, 5.171], [7.881, 3.848, 8.367], [4.484, 0.946, 10.082], [7.95, 1.492, 11.652], [1.689, 9.894, 7.182], [1.978, 3.761, 7.448], [0.057, 4.208, 11.461], [5.109, 3.453, 11.356], [3.549, 8.567, 5.902], [7.71, 10.076, 7.838], [0.913, 8.695, 11.469], [1.162, 4.01, 12.628], [2.926, 2.761, 8.317], [8.186, 3.61, 5.152], [1.425, 3.113, 6.062], [5.47, 9.378, 10.575], [8.807, 7.696, 11.008], [7.94, 6.563, 16.236], [5.198, 0.308, 11.421], [8.915, 1.319, 12.97], [4.147, 0.297, 12.663], [7.259, 6.433, 12.88], [9.304, 6.249, 5.409], [7.235, 2.443, 5.827], [7.643, 9.903, 6.228], [7.726, 0.898, 5.536], [9.163, 3.702, 9.425], [3.971, 5.816, 10.878], [0.268, 4.088, 5.492], [0.856, 7.983, 5.593], [8.769, 4.575, 23.708], [10.068, 8.114, 20.138], [2.225, 2.822, 23.332], [5.272, 4.593, 20.091], [8.767, 1.076, 23.704], [0.754, 9.823, 21.947], [10.14, 8.072, 22.233], [4.912, 1.118, 20.145], [10.622, 5.897, 15.778], [0.752, 2.824, 21.945], [2.314, 6.497, 19.913], [6.248, 10.029, 18.614], [9.107, 4.809, 17.983], [3.477, 9.83, 21.749], [4.791, 7.941, 20.058], [2.226, 9.823, 23.334], [2.226, 6.322, 23.328], [7.477, 6.323, 23.336], [0.759, 6.349, 18.547], [2.013, 2.748, 20.075], [4.892, 8.075, 22.231], [3.938, 9.844, 19.58], [3.52, 8.075, 23.7], [7.812, 0.043, 19.643], [0.602, 9.798, 19.326], [3.506, 3.095, 18.88], [7.473, 2.822, 23.333], [8.719, 6.055, 13.547], [5.537, 2.846, 18.984], [9.473, 2.922, 18.745], [1.077, 1.074, 23.76], [5.387, 7.208, 17.101], [3.52, 4.572, 23.699], [10.14, 1.073, 22.233], [2.822, 2.558, 17.035], [6.329, 8.077, 23.761], [6.002, 2.822, 21.943], [2.457, 7.658, 16.047], [9.851, 0.657, 15.268], [7.454, 6.746, 19.143], [9.313, 6.248, 19.503], [3.478, 6.325, 21.745], [2.605, 4.264, 16.201], [6.004, 6.325, 21.946], [4.887, 1.072, 22.233], [1.079, 4.576, 23.758], [7.879, 3.743, 14.677], [8.728, 9.824, 21.75], [7.475, 9.823, 23.333], [10.138, 4.574, 22.233], [8.77, 8.073, 23.706], [1.863, 5.972, 16.854], [1.079, 8.07, 23.759], [5.55, 6.297, 18.959], [7.82, 4.551, 16.525], [4.875, 1.937, 17.214], [6.232, 4.406, 17.702], [6.869, 1.175, 15.32], [1.893, 4.632, 20.457], [8.726, 6.323, 21.75], [0.754, 6.323, 21.939], [6.328, 4.573, 23.758], [7.544, 2.001, 19.182], [9.796, 4.393, 20.19], [4.891, 4.573, 22.229], [6.326, 1.073, 23.759], [3.473, 2.819, 21.746], [3.519, 1.075, 23.708], [7.372, 9.248, 16.026], [8.724, 2.827, 21.749], [0.892, 9.508, 17.324], [6.006, 9.824, 21.94], [8.389, 1.953, 14.872], [5.68, 0.127, 16.696], [2.205, 0.614, 19.605], [0.595, 0.759, 13.511], [9.08, 9.918, 18.331], [2.112, 7.924, 12.139], [3.79, 9.825, 17.586], [6.549, 0.822, 12.09], [0.964, 2.77, 18.278], [6.526, 7.613, 15.757], [2.508, 9.572, 16.176], [2.18, 0.998, 16.056], [2.345, 9.759, 14.209], [6.271, 6.665, 14.133], [3.866, 7.723, 11.239], [0.799, 2.715, 13.527], [3.408, 6.063, 18.383], [4.564, 9.666, 15.234], [10.294, 8.422, 14.818], [9.491, 9.519, 16.287], [10.381, 6.68, 14.114], [2.196, 8.56, 19.724], [8.769, 2.642, 16.796], [10.035, 1.089, 20.059]]}, "run_times": ["melt and quench of 2 cells with the learned potential PET-MAD, 64 runs (168 atoms): 2,104 to 5,550 s each on 4 vCPUs (AMD EPYC, Intel Xeon).", "r²SCAN relaxation, 128 runs (168 atoms): 101 to 1,248 s each on 16 vCPUs (AMD EPYC, Intel Xeon).", "HSE06 single point, 4 runs (168 atoms): 422 to 907 s each on 16 vCPUs (AMD EPYC, Intel Xeon)."]}